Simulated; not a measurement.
{"formula": "EuCoF6", "space_group": "P-1", "property": "effective masses", "method": {"name": "r²SCAN+U without spin–orbit coupling or phonons, as the bare bands' conductivity masses, averaged over each edge's carriers at 300 K", "program": "The DFT code and BoltzTraP2 26.3.1"}, "notes": ["A carrier's mass is the harmonic mean over directions.", "The distance to the next band is the least at one k-point, among the states within 0.1 eV of the edge.", "Spin–orbit coupling on its heavy atoms can change the masses markedly.", "The moments are held in their order, which a real crystal may have lost at 300 K. Another order, even of nearly the same energy, can halve or double a heavy mass.", "Values are capped at 50 mₑ. A heavier mass is only rough, and the interpolation's noise can make it far too light.", "These masses can depend strongly on the U, and with the same U two codes differed by a quarter in one of our tests. Real carriers in such a crystal may hop as small polarons, which are left out.", "The remaining notes are on the crystal's structure and ground state.", "r²SCAN puts Eu's filled 4f levels too high, which narrows the gap of a compound of divalent Eu or closes it, and its volume can be 5% too small. It also binds trivalent Eu too weakly, by about 0.6 eV for each Eu atom beyond its usual error, in our test against measurement.", "Beside the open 4f shell of trivalent Ce, Eu or Yb, the gap in r²SCAN+U usually opens at the 4f levels, and was 4 to 8 times too narrow in our tests on five oxides.", "r²SCAN+U can choose the wrong magnetic order, or give one to a crystal that really has none.", "With a U, an order of the d orbitals can distort a crystal far more than it really does."], "caution": "Some of these results are doubtful; see the notes after them.", "structure": {"cell": {"a": 5.251, "b": 5.308, "c": 5.697, "alpha": 63.98, "beta": 63.13, "gamma": 61.27}, "sites": [["Eu", "1a", 0, 0, 0], ["Co", "1h", 0.5, 0.5, 0.5], ["F", "2i", 0.1492, 0.4009, 0.7288], ["F", "2i", 0.2787, 0.8516, 0.2696], ["F", "2i", 0.4037, 0.7295, 0.7345]], "relaxed_in": "r²SCAN+U (U = 2.3 eV on Co)", "starting_structure": "a calculated one from the Alexandria database"}, "values": {"electron_mass_mₑ": 48, "electron_masses_by_direction_mₑ": {"at 2° from [1−1−1]": 26, "at 20° from [11−1]": "over 50", "at 14° from [1−11]": "over 50"}, "electron_density_of_states_mass_mₑ": 18, "effective_density_of_conduction_states_at_300_K_per_cm3": 1.9e+21, "distance_to_the_next_conduction_band_of_its_spin_eV": 0.89, "hole_mass_mₑ": 31, "hole_masses_by_direction_mₑ": {"along [1−1−1]": 14, "at 7° from [11−1]": "over 50", "at 4° from [1−11]": "over 50"}, "hole_density_of_states_mass_mₑ": 17, "effective_density_of_valence_states_at_300_K_per_cm3": 1.8e+21, "distance_to_the_next_valence_band_of_its_spin_eV": 0.09}, "ground_state": {"method": "r²SCAN+U", "program": "dft", "energy_above_hull_meV_per_atom": 67, "magnetic_order": "antiferromagnetic", "kind_of_order_is_decided_in_this_method": null}, "notes_on_the_results": {"notes": ["Electrons: 26.1 mₑ at 2° from [1−1−1], 66 at 20° from [11−1] and 110 at 14° from [1−11], with a harmonic mean of 47.7. Their density-of-states mass, with all bands and valleys, is 18.0 mₑ. At the edge's own wavevector, the next band of its spin lies 1.03 eV higher. Among the states within 0.1 eV of the edge, that vertical distance falls to about 0.89 eV.", "Holes: 14.0 mₑ along [1−1−1], 59 at 7° from [11−1] and 140 at 4° from [1−11], with a harmonic mean of 31.3. Their density-of-states mass, with all bands and valleys, is 17.5 mₑ. At the edge's own wavevector, the next band of its spin lies 0.15 eV lower. Among the states within 0.1 eV of the edge, that vertical distance falls to about 0.09 eV.", "The gap of these bands, 0.85 eV, is well under HSE06's, 4.19, but HSE06 can overstate the gaps of such compounds, so either may be the nearer.", "The magnetic cell is twice as large as the crystal's primitive cell. That folds the bands, so the next band can be the same one, brought from another wavevector.", "The remaining notes are on the crystal's structure and ground state.", "The crystal's relaxation began in space group R-3 with 8 atoms in the primitive cell, and didn't keep that symmetry.", "Its Eu has a moment of about 6 μB, which marks it as trivalent, or nearly so. The real trivalent ion has no moment in its ground state, since its orbital moment, which is left out here, cancels its spin. r²SCAN+U also puts its one empty majority-spin 4f level at or just above the Fermi level, which closes any real gap or makes it far too narrow."], "on_the_method": {"known_error": "We have no test on magnets or on bands as narrow as its electrons' and holes', whose masses depend strongly on the functional and the U, and whose real carriers often hop as small polarons."}}, "run_times": {"this_property": ["r²SCAN+U single point with band energies, 4 runs (16 atoms, 168 k-points, spin-polarised): from 22 s (bands at 106 k-points) to 99 s (bands at 320 k-points) on 16 vCPUs (Intel Xeon), summing to 3.2 min.", "BoltzTraP2, band interpolation and Boltzmann transport (16 atoms, 8 bands, 106 irreducible k-points): 6 s on 4 vCPUs (Intel Xeon).", "Together these used 52 vCPU-minutes."]}}